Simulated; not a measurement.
{"property": "core-level binding energies and their shifts (XPS)", "surface": "hydroxylated α-Al₂O₃(0001), with 5.1 terminal OH and 5.1 bridging OH per nm²", "species": "What this step leaves on the surface.", "step": "First ligand exchange, on hydroxylated α-Al₂O₃(0001), with 5.1 terminal OH and 5.1 bridging OH per nm²: ZrCp(NMe₂)₃ binds at O–H and loses NMe₂ as HNMe₂", "equation": "O–H* + ZrCp(NMe₂)₃ → O–Zr(C₅H₅)(NMe₂)₂* + HNMe₂", "notation": "A star marks what is bound to the surface. Cp is cyclopentadienyl and NMe₂ is dimethylamido.", "molecules": ["ZrCp(NMe₂)₃, (cyclopentadienyl)tris(dimethylamido)zirconium", "HNMe₂, dimethylamine"], "structure_from": "r²SCAN+rVV10 in our DFT code relaxed it, after a search with a learned potential. In that functional the step's energy is -1.82 eV, where a negative one is downhill. That doesn't show that the step occurs, and the product may have lower forms.", "series": ["Core levels after a step on several surfaces: ZrCp(NMe₂)₃ binds at X–H and loses NMe₂ as HNMe₂, changing the surface", "Core levels after a step on hydroxylated α-Al₂O₃(0001), with 5.1 terminal OH and 5.1 bridging OH per nm²: a precursor of Zr binds at O–H and loses NMe₂ as HNMe₂, changing the rest of the precursor"], "slab": "The slab was cut from the bulk crystal, with 4 Al–O₃–Al layers, of which the lowest is held. Water was split on it, at places that were sought with the learned potential PET-MAD and ranked in r²SCAN+rVV10. Its back has the same ending, which is held too. Here its cell has 98 O, 56 Al, 44 H, Zr, 9 C and 2 N in all, on 1.37 nm², which makes 0.73 of the added species per nm².", "definition": "A binding energy is the energy that takes one electron out of that atom's core shell, with the other electrons relaxed and the nuclei held, as in the main line of an X-ray photoelectron spectrum (XPS). It counts from the clean face's vacuum level, with the substrate's own lines held where they are on the clean face, as spectra are aligned in practice. A measured spectrum counts from the sample's Fermi level, and so lies several eV lower, so it's the distances between the lines here, the substrate's included, that compare with one. A shift is this line less the other, so that a positive one is a higher binding energy. Its initial-state part is the change in the depth of the shell's Kohn–Sham level without a hole, and its final-state part is the rest, which is negative where the hole is better screened. Satellites, multiplets and vibrations are left out.", "method": "Plane-wave PAW DFT in VASP 6.6.1, in r²SCAN, HSE06 and PBEsol, all on that one structure, with a cutoff of 450 eV, real-space projectors, Gaussian smearing of 0.05 eV, the Γ point, and the Coulomb kernel cut off across the vacuum. The PAW files are O, Al_GW, H, Zr_sv, C and N_GW. Each energy is the difference of two self-consistent total energies, with and without the hole (ΔSCF). The hole is spherical and has no spin, and the rest of the core is frozen. The runs have no spin. The electron leaves the slab. Our own classical correction turns the thin slab, with a hole in every cell, into a thick solid with one hole. It treats the hole as a charge in a layered dielectric (after Komsa and Pasquarello, Phys. Rev. Lett. 110, 095505, 2013), whose permittivity is the slab's own answer to a field in r²SCAN. With a hole the bands' fillings are held, with few or no empty bands, so VASP's warnings of too few bands and of their order are expected. The energy is minimised until a step gains under 3 meV, or for at most 16 steps (twice, if those still gain over 30), in PBEsol from the ground state's orbitals, and then in each other functional from the last one's. That aims at the state which grows out of the ground state, though where the hole pulls an empty level down, electrons can drift into it. Charges are Bader's, from critic2, and count the hole's own. They're only a rough guide to a shift, since a hole makes its atom's basin swell, and the border between two atoms of one element moves easily. So a species' gain of Bader electrons overstates what the hole draws from the slab, most of all where its atom is bonded to the surface. A bond here is a distance within about 0.4 Å of the sum of two covalent radii.", "scale": "The calculation gives only differences, so each functional is made to match one measured line of each element, which no shift depends on: Zr 3d5/2 at 178.8 eV from the Fermi level in zirconium (as given by the X-Ray Data Booklet), with HSE06 made to match r²SCAN on ZrCl4 gas instead; N 1s at 405.52 eV in NH3 gas (as given by Jana and Herbert, 2023); C 1s at 290.84 eV in CH4 gas (as given by Wang and Chong, 2025); O 1s at 539.9 eV in H2O gas (as given by Ozaki et al., 2016); Al 2p3/2 at 72.7 eV from the Fermi level in aluminium (as given by Preobrajenski et al., 2021), with HSE06 made to match r²SCAN on AlCl3 gas instead. ", "known_errors": "Our lab check was on OH, water and small molecules on oxides, half of them on TiO₂. r²SCAN missed 14 measured shifts between two lines of one element in one sample by 0.30 eV on average, or 11% of their mean size (HSE06 by 0.31 eV and PBEsol by 0.29 eV), and by 1.1 at most, and had the right sign in 14 of the 14 of 0.2 eV or more. It missed 4 distances between lines of unlike elements by 0.34 eV on average, or 0.16% (HSE06 by 0.26 eV and PBEsol by 0.53 eV), and by 0.5 at most. That met our own marks. It had no case like this one, with such a species on this sort of substrate, so these values' errors may be larger. A transition metal's own line in a compound is less sure: r²SCAN missed 6 measured shifts of Ti, Cr, Fe and Co between gases by 0.45 eV on average, or 18% (HSE06 by 0.30 eV). The scale of Zr and Al is set in a metallic crystal, and carries over to other materials less well. On such scales r²SCAN's binding energies of gases were off from measurements by -0.1 to +0.1 eV for Sn, -1.2 to -0.3 eV for Ti, -1.1 to -0.3 eV for Cr, +0.3 to +0.4 eV for Fe and +0.2 to +0.9 eV for Co (at most 0.3%), and no other element was tested. A distance between such a line and another element's has that error too, and shifts between like compounds should be surer. On the molecules by which we chose the PAW files, r²SCAN's shifts differed on average from those of all-electron PySCF, whose whole core relaxes, by 0.05 eV for Zr (2%; 4 molecules; 0.05 eV in the final-state part alone), 0.04 eV for N (1%; 8 molecules; 0.02 eV in the final-state part alone), 0.05 eV for C (1%; 10 molecules; 0.03 eV in the final-state part alone), 0.03 eV for O (2%; 8 molecules; 0.05 eV in the final-state part alone) and 0.15 eV for Al (6%; 6 molecules; 0.09 eV in the final-state part alone). In tests on a few insulators and semiconductors, a line moved by 0.03 eV on average and 0.16 at most with the holes twice as far apart, at the same coverage (21 holes, in PBEsol); by 0.03 eV on average and 0.10 at most with a thicker slab (9 holes, in PBEsol); by 0.01 eV on average and 0.08 at most with a finer k-mesh (15 holes, in PBEsol); by 0.03 eV on average and 0.13 at most with a cutoff of 600 eV and exact projectors (9 holes, in r²SCAN). Between our thin slabs of one compound, the distance of the substrate's own lines from each other varies by up to about 0.4 eV (0.7 in SrTiO₃). No shift of a surface species from a free molecule was checked against measurements, and such a one also has the error of the face's vacuum level. The lines are for this coverage, and include the field of the species in the other cells. In three PBEsol tests outside metals, a quarter of the coverage moved a line by 0.14 to 0.37 eV, or 14 to 27% of the species' change to the vacuum level. A line also depends on its structure: bonds 0.02 Å shorter moved one molecule's Hf 4f by 0.22 eV.", "doubts_on_the_structure": ["Each line's atom is described by its bonds in the structure that was used."], "substrate": {"about": "Its own lines are of a hole on one atom near the clean slab's middle, which is only 6 Å under its outermost atoms, moved by their initial-state shifts to the mean of that element's atoms there.", "binding_energy_eV": {"Al 2p3/2": {"r²SCAN": 79.81, "HSE06": 79.76, "PBEsol": 79.46}, "O 1s": {"r²SCAN": 536.52, "HSE06": 536.49, "PBEsol": 536.51}}, "electronic_permittivity_in_the_slab's_middle_in_r²SCAN": 3.1, "change_of_the_vacuum_level_from_the_clean_face's_in_r²SCAN_eV": -1.35}, "lines": [{"line": "Zr 3d5/2", "atom": "Zr1", "which_is": "Zr in C9H17N2Zr, bonded to 2 N and 5 C, and to O of the surface", "atoms_like_it_with_itself": 1, "bond_lengths_ang": {"N": [2.03, 2.04], "C": [2.49, 2.49, 2.51, 2.53, 2.55], "surface O": [2.15]}, "height_over_the_clean_face's_outermost_heavy_atom_ang": 1.9, "binding_energy_eV": {"r²SCAN": 186.89, "HSE06": 186.85, "PBEsol": 186.53}, "shifts": [{"from": "free ZrCp(NMe2)3's Zr bonded to 3 N and 5 C", "eV": {"r²SCAN": 1.43, "HSE06": 1.45, "PBEsol": 1.35}, "initial-state_part_in_r²SCAN_eV": 1.96, "final-state_part_in_r²SCAN_eV": -0.53}], "in_r²SCAN": {"bader_charge_without_and_with_the_hole_e": [2.29, 2.17], "species'_gain_of_bader_electrons_with_the_hole": 0.14, "correction_for_the_hole's_images_already_included_eV": 2.93}}, {"line": "N 1s", "atom": "N2", "which_is": "N in C9H17N2Zr, bonded to 2 C and Zr", "atoms_like_it_with_itself": 2, "bond_lengths_ang": {"C": [1.45, 1.46], "Zr": [2.04]}, "height_over_the_clean_face's_outermost_heavy_atom_ang": 2.7, "binding_energy_eV": {"r²SCAN": 403.89, "HSE06": 403.93, "PBEsol": 404.01}, "shifts": [{"from": "free ZrCp(NMe2)3's N bonded to 2 C and Zr (the mean of 3 such atoms, at 402.79 eV in r²SCAN, which lie from 402.59 to 402.92)", "eV": {"r²SCAN": 1.09, "HSE06": 1.12, "PBEsol": 1.02}, "initial-state_part_in_r²SCAN_eV": 1.74, "final-state_part_in_r²SCAN_eV": -0.65}], "in_r²SCAN": {"bader_charge_without_and_with_the_hole_e": [-1.31, -1.21], "species'_gain_of_bader_electrons_with_the_hole": 0.08, "range_of_the_like_atoms'_initial-state_shifts_from_this_one_eV": [0.0, 0.26], "correction_for_the_hole's_images_already_included_eV": 2.96}}, {"line": "C 1s", "atom": "C3", "which_is": "C in C9H17N2Zr, bonded to H, 2 C and Zr", "atoms_like_it_with_itself": 5, "bond_lengths_ang": {"H": [1.08], "C": [1.41, 1.42], "Zr": [2.55]}, "height_over_the_clean_face's_outermost_heavy_atom_ang": 2.2, "binding_energy_eV": {"r²SCAN": 290.6, "HSE06": 290.75, "PBEsol": 290.57}, "shifts": [{"from": "free ZrCp(NMe2)3's C bonded to H, 2 C and Zr", "eV": {"r²SCAN": 0.77, "HSE06": 0.8, "PBEsol": 0.67}, "initial-state_part_in_r²SCAN_eV": 1.43, "final-state_part_in_r²SCAN_eV": -0.66}], "in_r²SCAN": {"bader_charge_without_and_with_the_hole_e": [-0.2, -1.29], "species'_gain_of_bader_electrons_with_the_hole": 0.08, "range_of_the_like_atoms'_initial-state_shifts_from_this_one_eV": [-0.08, 0.09], "correction_for_the_hole's_images_already_included_eV": 2.93}}, {"line": "C 1s", "atom": "C4", "which_is": "C in C9H17N2Zr, bonded to 3 H and N", "atoms_like_it_with_itself": 4, "bond_lengths_ang": {"H": [1.09, 1.1, 1.1], "N": [1.45]}, "height_over_the_clean_face's_outermost_heavy_atom_ang": 3.5, "binding_energy_eV": {"r²SCAN": 291.67, "HSE06": 291.7, "PBEsol": 291.58}, "shifts": [{"from": "free ZrCp(NMe2)3's C bonded to 3 H and N", "eV": {"r²SCAN": 0.86, "HSE06": 0.9, "PBEsol": 0.78}, "initial-state_part_in_r²SCAN_eV": 1.4, "final-state_part_in_r²SCAN_eV": -0.54}], "in_r²SCAN": {"bader_charge_without_and_with_the_hole_e": [0.41, -0.75], "species'_gain_of_bader_electrons_with_the_hole": 0.07, "range_of_the_like_atoms'_initial-state_shifts_from_this_one_eV": [-0.11, 0.21], "correction_for_the_hole's_images_already_included_eV": 3.04}}, {"line": "O 1s", "atom": "O5", "which_is": "surface O bonded to H and Al, and to Zr of the species", "atoms_like_it_with_itself": 1, "bond_lengths_ang": {"H": [0.97], "Al": [1.83], "species Zr": [2.15]}, "height_over_the_clean_face's_outermost_heavy_atom_ang": -0.1, "binding_energy_eV": {"r²SCAN": 538.76, "HSE06": 538.8, "PBEsol": 538.62}, "shifts": [{"from": "the substrate's own line", "eV": {"r²SCAN": 2.24, "HSE06": 2.31, "PBEsol": 2.11}, "initial-state_part_in_r²SCAN_eV": 1.89, "final-state_part_in_r²SCAN_eV": 0.35}], "in_r²SCAN": {"bader_charge_without_and_with_the_hole_e": [-1.42, -0.87], "correction_for_the_hole's_images_already_included_eV": 2.74}}, {"line": "O 1s", "atom": "O6", "which_is": "surface O bonded to 3 Al", "atoms_like_it_with_itself": 1, "bond_lengths_ang": {"Al": [1.72, 1.81, 1.89]}, "height_over_the_clean_face's_outermost_heavy_atom_ang": -2.3, "binding_energy_eV": {"r²SCAN": 536.15, "HSE06": 536.14, "PBEsol": 536.15}, "shifts": [{"from": "the substrate's own line", "eV": {"r²SCAN": -0.37, "HSE06": -0.35, "PBEsol": -0.36}, "initial-state_part_in_r²SCAN_eV": -0.55, "final-state_part_in_r²SCAN_eV": 0.18}], "in_r²SCAN": {"bader_charge_without_and_with_the_hole_e": [-1.65, -0.93], "correction_for_the_hole's_images_already_included_eV": 2.54}}], "agreement_of_the_functionals": {"shifts_whose_sign_they_agree_on": 6, "shifts_whose_sign_they_disagree_on": 0, "their_mean_span": "0.11 eV, or 10% of the shifts' mean size"}, "clean_face's_top_atoms'_binding_energies_in_r²SCAN_eV": ["O bonded to H and Al, 0.0 Å deep: 537.04", "O bonded to H and 3 Al, 2.2 Å deep: 539.09", "O bonded to 3 Al, 2.4 Å deep: 536.26"], "structure": {"about": "In Å, with z along the outward normal. The atoms with lines are numbered, and the rest of the species and the slab's nearest atoms follow.", "cell_ang": [[12.576, 0.0, 0.0], [-6.288, 10.891, 0.0], [0.0, 0.0, 27.0]], "atoms": ["Zr1 0.00 0.00 0.00", "N2 1.64 -0.94 0.76", "C3 -2.51 0.35 0.24", "C4 2.72 -0.44 1.59", "O5 0.52 -0.38 -2.05", "O6 -1.25 -1.52 -4.28", "C -2.02 -0.10 1.49", "C -1.55 -1.43 1.32", "C -1.74 -1.79 -0.03", "C -2.33 -0.68 -0.70", "H -2.92 1.33 0.02", "H -2.01 0.47 2.41", "H -1.12 -2.05 2.09", "H -1.48 -2.73 -0.49", "H -2.57 -0.66 -1.76", "C 1.43 2.38 -0.05", "N 0.13 1.96 0.48", "C -0.53 3.01 1.22", "H 1.34 3.20 -0.77", "H 2.11 2.71 0.75", "H 1.94 1.56 -0.57", "H -0.64 3.93 0.63", "H 0.06 3.28 2.12", "H -1.51 2.69 1.55", "C 1.79 -2.36 0.49", "H 1.79 -2.95 1.42", "H 2.73 -2.55 -0.04", "H 0.99 -2.74 -0.15", "H 2.77 -0.97 2.55", "H 3.69 -0.57 1.08", "H 2.59 0.62 1.80", "H 1.40 -0.79 -2.04", "Al 0.04 -0.48 -3.81", "Al -0.87 -3.05 -5.16", "Al -2.68 -0.98 -5.40", "H -0.71 3.45 -1.44", "H -4.48 0.54 -1.36", "O -0.93 4.24 -1.93", "O 3.78 2.78 -1.93", "H 4.95 -2.44 -1.38", "H -3.31 -4.33 -1.42", "O -2.27 -2.54 -6.46", "O -4.63 1.28 -1.94", "O -3.84 -1.94 -4.31", "O 1.59 -1.05 -4.36", "H 1.76 1.48 -3.44", "O -2.91 0.55 -4.29", "O 4.47 -1.83 -1.94", "O 0.21 -2.07 -6.47", "O -3.64 -3.57 -1.91", "O -1.99 -4.17 -4.33", "H 4.46 2.26 -1.49", "O -1.53 0.19 -6.46", "O 0.71 -3.50 -4.37", "O 1.00 -4.90 -1.94"]}, "run_times": ["the ground state of a slab in VASP, in PBEsol and then r²SCAN and then HSE06, with its answer to a field (210 atoms): 2,737 s on 16 vCPUs (AMD EPYC).", "a core hole of a slab in VASP, in PBEsol and then r²SCAN and then HSE06, 6 runs (210 atoms): 1,428 to 2,637 s each on 16 vCPUs (AMD EPYC, Intel Xeon)."]}